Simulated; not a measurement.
{"formula": "CaO", "space_group": "Fm-3m", "property": "vacancy", "of": {"defect": "O vacancy", "charge": 0}, "method": {"name": "r²SCAN supercell, relaxed in a fixed cell", "program": "dft", "known_error": "In 25 pure metals the vacancy's energy was 0.3 eV from the measured one on average and up to 1.1 eV off, and O's in twelve oxides 0.8 eV and up to 1.9; no alloy or metallic compound was checked, and of magnetic compounds only two oxides, whose O vacancies were 0.3 and 0.9 eV too high."}, "notes": ["It is in a supercell of 60 atoms that repeats every 10.2 Å.", "In the compound the chemical potential of O is at most its element's, and wherever it is lower, the vacancy costs less by as much.", "Only the neutral defect was calculated, though in a crystal with a gap a charged one may cost less.", "The remaining notes are on the crystal's structure and ground state.", "The gap in r²SCAN is typically 20 to 30% too narrow, by our tests."], "structure": {"cell": {"a": 4.795}, "sites": [["Ca", "4a", 0, 0, 0], ["O", "4b", 0.5, 0.5, 0.5]], "relaxed_in": "r²SCAN", "starting_structure": "a measured one from the Crystallography Open Database"}, "values": {"formation_energy_with_its_atom_put_in_its_element_eV": 7.31, "the_same_with_no_atom_moved_eV": 7.41, "element_as": "O₂ molecules", "change_of_net_moment_muB": 0.0}, "ground_state": {"method": "r²SCAN", "program": "dft", "energy_above_hull_meV_per_atom": 0, "magnetic_order": "none"}, "notes_on_the_results": {"notes": ["Relaxing moves the nearest atoms: 6 Ca by 0.05 Å outwards on average.", "The crystal's gap in r²SCAN is 4.20 eV, and the vacancy leaves 2.0 electrons in it, about 3.2 eV above the valence band.", "A learned potential (PET-OMat) gave DFT its first guess, and found no other low minimum by pushing the atoms around this vacancy."]}, "run_times": {"this_property": ["The learned potential PET-OMat, relaxations of a supercell with a vacancy (59 atoms, 1 defect position): 22 s on 16 vCPUs (Intel Xeon).", "r²SCAN relaxation in a fixed cell, 2 runs (8 k-points): 32 s (60 atoms, 3 steps) and 37 s (59 atoms, 5 steps) on 16 vCPUs (AMD EPYC).", "r²SCAN single point, 4 runs (59 atoms): from 14 s (3×3×3 k-mesh) to 92 s (8 k-points, spin-polarised) on 16 vCPUs (AMD EPYC), summing to 2.7 min.", "r²SCAN single point, 2 runs (2 atoms): 2 s (240 k-points) and 5 s (810 k-points) on 4 vCPUs (AMD EPYC).", "Together these used 68 vCPU-minutes.", "Its runs, timed or not, include those on the perfect crystal, but not any shared ones behind its element's energy."]}}